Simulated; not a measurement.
{"formula": "Cs2AlF6", "space_group": "Fm-3m", "property": "band gap", "method": {"name": "HSE06, without phonons or spin–orbit coupling", "program": "dft", "known_error": "We have no test on such magnets, and in our tests on 44 magnetic insulators of 3d metals HSE06 missed the measured gap by 0.7 eV on average."}, "notes": ["HSE06's band edges were sought on its k-mesh, at points where the ground state's bands lie at or near their edges, and where its own levels pointed to a narrower gap. So a place that symmetry doesn't fix is usually taken from those bands, and is only rough.", "Coordinates of k are in the reciprocal axes of the conventional cell.", "The remaining notes are on the crystal's structure and ground state.", "r²SCAN can choose the wrong magnetic order, or give one to a crystal that really has none."], "caution": "The crystal's structure or ground state is in some doubt; see the notes after the results.", "values": {"band_gap_eV": 0.94, "gap_type": "direct", "valence_top_at": "near k = (0.95, 0.27, 0.27)", "conduction_bottom_at": "near k = (0.95, 0.27, 0.27)", "least_direct_gap_eV": 0.94, "sizes_of_the_largest_moments_within_atomic_spheres_μB": {"F": 0.16}}, "structure": {"cell": {"a": 8.967}, "sites": [["Cs", "8c", 0.25, 0.25, 0.25], ["Al", "4a", 0, 0, 0], ["F", "24e", 0.2004, 0, 0]], "relaxed_in": "r²SCAN", "starting_structure": "a calculated one from the Alexandria database"}, "ground_state": {"method": "r²SCAN", "program": "dft", "energy_above_hull_meV_per_atom": 47, "band_gap_eV": 0.12, "magnetic_order": "ferromagnetic", "kind_of_order_is_decided_in_this_method": false}, "notes_on_the_results": {"notes": ["Both edges belong to the minority spin.", "The conduction bands are as low at L, to within 0.01 eV.", "The remaining notes are on the crystal's structure and ground state.", "The magnetic order is undecided, since the lowest states are too close to rank with confidence.", "A distortion to a lower symmetry strains the crystal by up to 0.9% and shifts atoms by up to 0.01 Å, which is averaged out in the structure that is given."]}, "run_times": {"this_property": ["HSE06 single point with band energies, 4 runs (9 atoms, 50 k-points, spin-polarised): from 22 s (bands at 19 k-points) to 78 s (bands at 6 k-points) on 16 vCPUs, summing to 3.0 min."]}}